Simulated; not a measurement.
{"what": "the Al 2p XPS line, atom by atom", "series": ["the Al 2p line in this stack, by the atom's bonds and depth, with typical atoms of the commonest and the most unlike bondings", "the core lines of amorphous Al₂O₃ between electrodes, by the electrode", "the Al 2p line of Al in each bonding at an interface, from that of the amorphous Al₂O₃ there, by the stack"], "stack": "amorphous Al₂O₃ between Ru(0001) electrodes", "model": "The clean cell has 215 atoms and an area of 95 Å², with sides of 9.8 and 9.8 Å. It repeats the electrode and the oxide with no vacuum, so it's a shorted capacitor with two interfaces, whose outer planes of metal are 18.9 Å apart. The electrode is 5 atomic planes of hcp Ru(0001). It has r²SCAN's lattice. The oxide has its exact formula, with no further oxygen for the electrode. So thin a glass lies partly in layers along the electrodes. The learned potential PET-MAD melted the oxide and cooled it over 19 ps to its bulk's density, with springs that kept the electrode whole and the layers from mixing. r²SCAN took the lowest of 3 such stacks, tried 14 local disturbances on it (none of the last round lowered it by over 0.06 eV), and relaxed its atoms and period. It is one model, and a real interface has many structures. A barrier comes from a straight line through the oxide's inner potentials, extended towards the metal, though in a glass they can bend. ", "method": "XPS binding energies by ΔSCF in VASP 6.6.1, with plane waves to 420 eV and PAW potentials, in the meta-GGA r²SCAN, the meta-GGA LAK and the GGA PBEsol, each self-consistent. A binding energy is the total energy with one core electron taken from one atom, less the ground state's, with the atoms held. The valence electrons relax about the hole. The hole is spherical and has no spin, and the other core electrons are frozen, so there are no multiplets, spin–orbit splittings, satellites or widths. The structures were relaxed beforehand in our DFT code's r²SCAN. The runs have the one k-point (¼, ¼, 0), 0.2 eV of Gaussian smearing and no spin. The electron goes to the Fermi level, so the cell stays neutral. The hole's periodic images are removed by this study's own model of a Gaussian charge between grounded plates, with the oxide's calculated optical permittivity. The metal's electrons screen the hole, partly on its own atom, whose gain is counted in the bands within about 1 eV of the Fermi level. Holes are made only in the metal and within about 5.5 Å of it, since in so small a cell a further one and its images can pull the oxide's conduction band down to the Fermi level. The PAW files are Al_GW, O and Ru_sv. Where mixing didn't settle, a run went on by direct minimisation, and any error from FEXCP is that first try's.", "known_errors": "Against measurements, this study's HSE06 values (r²SCAN's at metals) were off on average by 0.32 eV (28.4%) in 55 shifts of atoms at interfaces or defects (with the right sign in 50 of the 51 of 0.3 eV or more), 0.33 eV (12.1%) in 16 shifts between layers (with the right sign in 16 of the 16 of 0.3 eV or more) and 0.42 eV (42% of a typical shift of 1 eV) in 38 lines counted from another element's or from a metal's Fermi level. Our marks are 25% with nine right signs in ten for each of the first two groups, and 0.5 eV for the third. By those, the first misses. Without GeO₂'s values, whose miss led us to change Ge's PAW file, the first group was 0.29 eV (26.6%) off, and the first misses. 49 more measured values have no calculated one. A measured peak's assignment to a bonding is itself often inferred, and some were measured on another shell, as Ga's and Ge's 3d. As a test of the frozen core, HSE06's shifts between gas molecules were set against all-electron ΔSCF in PySCF: Al 2p was, on average over 2 shifts, 0.15 eV (12%) off. The oxide's binding energies include this model's interface dipole, and are probably too high: against 18 measurements, such stacks' barriers for electrons in our DFT code's HSE06 were 0.8 eV off on average (25%) with oxidised interfaces and 1.3 eV (42%) with stoichiometric ones, mostly too low. In r²SCAN, in two stacks on Ru, a 4 × 4 mesh of k-points lowered the metal's line by 0.12 to 0.13 eV, which can be most of a metal atom's shift, and six of the oxide's by up to 0.06 eV (6% of a shift of 1 eV). In four stacks, twice the area moved eight of the oxide's lines by −0.07 to +0.12 eV. It raised most those whose hole draws part of an electron into the oxide, as happens where the barrier is low. ", "conventions": "A shift is positive where the binding energy is higher, and counts from a layer's mean line in the clean stack: Al 2p from that of the amorphous Al₂O₃. A mean line is that of the layer's regular inner atoms, with their mean initial state and the mean screening of up to three of them. In the oxide they are those 3 to 5.5 Å from the metal, which screens them more than it would a thick film, and so unevenly that this zero is uncertain by a few tenths of an eV. A shift's initial-state part is that of the core's Kohn–Sham level in the ground state, and its final-state part is the rest, which comes from how the hole is screened. Each binding energy is calculated as a difference from the same line in a gas, and put on an absolute scale by the measured Al 2p at 79.33 eV in Al(C₅H₇O₂)₃ (as given in Schaaf, Lawrence Berkeley Laboratory preprint LBL-4176, 1975, on an old scale that is probably about 0.2 eV low). A shift uses no measured value. Bader charges are our DFT code's, in r²SCAN, without the hole. Atoms keep their numbers in the clean stack. A depth counts from the plane that divides two layers, which an interface's own atoms can lie on either side of.", "mean_lines": [{"line": "Al 2p", "layer": "amorphous Al₂O₃", "inner_atoms": 19, "of_which_a_hole_counts_in_the_mean": 3, "shift_eV": "the zero", "Al 2p binding energy from the Fermi level, eV": {"r²SCAN": 74.8, "LAK": 74.86, "PBEsol": 74.75}, "standard_deviation_of_their_initial_state_shifts_in_PBEsol_eV": 0.21, "part of the line that is screening by the other layers, in the continuum model, eV": -0.51}], "atoms_with_a_hole": [{"atom": "Al122", "place": "4.4 Å into the amorphous Al₂O₃ from the electrode's outer plane at interface 2", "bonds_angstrom": {"O164": 1.735, "O121": 1.742, "O142": 1.743, "O102": 1.766}, "bader_charge": 2.58, "Al 2p shift, eV": {"r²SCAN": 0.32, "LAK": 0.32, "PBEsol": 0.33}, "parts_of_PBEsol's_shift_eV": {"initial_state": 0.19, "final_state": 0.14}, "Al 2p binding energy from the Fermi level, eV": {"r²SCAN": 75.12, "LAK": 75.18, "PBEsol": 75.07}, "its_gain_of_electrons_with_the_hole_in_r²SCAN": 0.0}, {"atom": "Al133", "place": "3.9 Å into the amorphous Al₂O₃ from the electrode's outer plane at interface 2", "bonds_angstrom": {"O212": 1.797, "O215": 1.806, "O130": 1.813, "O159": 1.823, "O124": 1.912}, "bader_charge": 2.59, "Al 2p shift, eV": {"r²SCAN": -0.31, "LAK": -0.3, "PBEsol": -0.31}, "parts_of_PBEsol's_shift_eV": {"initial_state": -0.24, "final_state": -0.07}, "Al 2p binding energy from the Fermi level, eV": {"r²SCAN": 74.49, "LAK": 74.56, "PBEsol": 74.44}, "its_gain_of_electrons_with_the_hole_in_r²SCAN": 0.0}, {"atom": "Al184", "place": "3.7 Å into the amorphous Al₂O₃ from the electrode's outer plane at interface 2", "bonds_angstrom": {"O91": 1.767, "O95": 1.771, "O124": 1.779, "O212": 1.956, "O84": 1.98}, "bader_charge": 2.59, "Al 2p shift, eV": {"r²SCAN": -0.11, "LAK": -0.1, "PBEsol": -0.1}, "parts_of_PBEsol's_shift_eV": {"initial_state": -0.03, "final_state": -0.07}, "Al 2p binding energy from the Fermi level, eV": {"r²SCAN": 74.68, "LAK": 74.76, "PBEsol": 74.65}, "its_gain_of_electrons_with_the_hole_in_r²SCAN": 0.0}, {"atom": "Al183", "place": "2.4 Å into the amorphous Al₂O₃ from the electrode's outer plane at interface 2", "bonds_angstrom": {"O130": 1.742, "O145": 1.744, "O152": 1.779, "O129": 1.897, "Ru2": 3.079}, "bader_charge": 2.54, "Al 2p shift, eV": {"r²SCAN": -0.78, "LAK": -0.81, "PBEsol": -0.69}, "parts_of_PBEsol's_shift_eV": {"initial_state": -0.07, "final_state": -0.62}, "Al 2p binding energy from the Fermi level, eV": {"r²SCAN": 74.02, "LAK": 74.05, "PBEsol": 74.05}, "its_gain_of_electrons_with_the_hole_in_r²SCAN": 0.04}, {"atom": "Al76", "place": "2.3 Å into the amorphous Al₂O₃ from the electrode's outer plane at interface 2", "bonds_angstrom": {"O212": 1.772, "O152": 1.823, "O142": 1.855, "Ru7": 2.524, "Ru6": 2.918}, "bader_charge": 2.39, "Al 2p shift, eV": {"r²SCAN": -1.07, "LAK": -1.14, "PBEsol": -0.9}, "parts_of_PBEsol's_shift_eV": {"initial_state": 0.07, "final_state": -0.97}, "Al 2p binding energy from the Fermi level, eV": {"r²SCAN": 73.73, "LAK": 73.72, "PBEsol": 73.85}, "its_gain_of_electrons_with_the_hole_in_r²SCAN": 0.02}, {"atom": "Al177", "place": "2.1 Å into the amorphous Al₂O₃ from the electrode's outer plane at interface 2", "bonds_angstrom": {"O165": 1.742, "O130": 1.802, "O193": 1.859, "Ru1": 2.6, "Ru2": 2.613, "Ru13": 2.73}, "bader_charge": 2.3, "Al 2p shift, eV": {"r²SCAN": -1.48, "LAK": -1.53, "PBEsol": -1.31}, "parts_of_PBEsol's_shift_eV": {"initial_state": -0.38, "final_state": -0.93}, "Al 2p binding energy from the Fermi level, eV": {"r²SCAN": 73.31, "LAK": 73.33, "PBEsol": 73.44}, "its_gain_of_electrons_with_the_hole_in_r²SCAN": 0.04}], "agreement_of_the_functionals_on_those_shifts": {"margin": 0.1, "all methods": {"on_each_atom's_sign": {"agree": 5, "disagree": 0, "too_close_to_tell": 1}, "on_each_pair's_order": {"agree": 15, "disagree": 0}}, "LAK against r²SCAN": {"on_each_atom's_sign": {"agree": 5, "disagree": 0, "too_close_to_tell": 1}, "on_each_pair's_order": {"agree": 15, "disagree": 0}, "mean_difference": -0.0217, "mean_absolute_difference_as_percent_of_the_mean_size": 4.2, "mean_absolute_difference_in_changes_between_atoms_as_percent_of_their_mean_size": 4.9}, "PBEsol against r²SCAN": {"on_each_atom's_sign": {"agree": 5, "disagree": 0, "too_close_to_tell": 1}, "on_each_pair's_order": {"agree": 15, "disagree": 0}, "mean_difference": 0.075, "mean_absolute_difference_as_percent_of_the_mean_size": 11.1, "mean_absolute_difference_in_changes_between_atoms_as_percent_of_their_mean_size": 11.4}}, "PBEsol's initial-state shifts of all the Al atoms, with no hole": [{"layer": "amorphous Al₂O₃", "bonded_to": "four O", "atoms": 24, "mean_eV": 0.07, "range_eV": [-0.82, 0.87]}, {"layer": "amorphous Al₂O₃", "bonded_to": "five O", "atoms": 26, "mean_eV": 0.04, "range_eV": [-0.51, 0.68]}, {"layer": "amorphous Al₂O₃", "bonded_to": "four O and one Ru", "atoms": 1, "mean_eV": -0.07}, {"layer": "amorphous Al₂O₃", "bonded_to": "three O and two Ru", "atoms": 4, "mean_eV": 0.05, "range_eV": [-0.01, 0.09]}, {"layer": "amorphous Al₂O₃", "bonded_to": "three O and three Ru", "atoms": 1, "mean_eV": -0.38}], "median minutes for one hole on 32 CPUs, with each functional starting from the last one's orbitals": {"PBEsol": 7.7, "r²SCAN": 4.9, "LAK": 12.9}, "run_times": ["single points of the ground state in VASP, in PBEsol, then r²SCAN, then LAK (215 atoms): 1,818 s on 32 vCPUs (AMD EPYC).", "single points with a core hole in VASP, in PBEsol, then r²SCAN, then LAK, 6 runs (215 atoms): 1,126 to 2,435 s each on 32 vCPUs (AMD EPYC)."]}